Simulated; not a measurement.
{"formula": "PbTi3O7", "space_group": "P2_1/m", "property": "point defect", "of": {"defect": "Ce on Pb's site"}, "method": {"name": "r²SCAN supercell at one k-point, searched from several starting structures in PBEsol, corrected for its size, and set against HSE06's band edges", "program": "VASP 6.6.1, with our DFT code for the band edges and the permittivity, and pydefect 0.10.1 for the correction", "known_error": "Levels of a 4f shell weren't checked against measurement, but in r²SCAN Eu's lay 1.1 and 2.9 eV nearer the valence band, in two crystals, than an empirical model of spectra puts them; formation energies were 0.5 eV off for Schottky and Frenkel pairs, nearly all in halides, and a like calculation of neutral oxygen vacancies was 0.8 eV off."}, "notes": ["Charges from +2 to −2 were calculated, in a supercell of 88 atoms whose images lie 10.1 Å apart. There, at one mean-value k-point, away from Γ, VASP relaxed 17 defect structures with PBEsol, and then, with r²SCAN, the best at each charge that the defect held. A relaxation stops, often at its first step in the second functional, once it is predicted to gain under 4 meV more in the first or 8 meV in the second, and that gain is counted. One that runs out of steps may have up to 50 meV left. The size correction (after Kumagai and Oba) uses a static permittivity of 32 to 65 by axis.", "The remaining notes are on the crystal's structure and ground state.", "The gap in r²SCAN is typically 20 to 30% too narrow, by our tests."], "caution": "Some of these results are doubtful; see the notes after them.", "structure": {"cell": {"a": 6.608, "b": 3.805, "c": 10.756, "beta": 98.2}, "sites": [["Pb", "2e", 0.0043, 0.25, 0.1503], ["Ti", "2e", 0.2537, 0.25, 0.6553], ["Ti", "2e", 0.5516, 0.25, 0.8986], ["Ti", "2e", 0.6942, 0.25, 0.5653], ["O", "2e", 0.2505, 0.25, 0.8237], ["O", "2e", 0.3556, 0.25, 0.4788], ["O", "2e", 0.4739, 0.25, 0.0732], ["O", "2e", 0.566, 0.25, 0.7143], ["O", "2e", 0.7444, 0.25, 0.383], ["O", "2e", 0.8324, 0.25, 0.9443], ["O", "2e", 0.9552, 0.25, 0.6291]], "relaxed_in": "r²SCAN", "starting_structure": "a calculated one from the Materials Project"}, "values": {"stable_charges": null, "transition_levels": null, "formation_energy_with_fermi_level_at_valence_band_top_eV": null, "formation_energy_with_fermi_level_in_mid_gap_eV": null}, "ground_state": {"method": "r²SCAN", "program": "our DFT code", "energy_above_hull_meV_per_atom": 0, "magnetic_order": "none"}, "notes_on_the_results": {"notes": ["The band edges are HSE06's, by our DFT code, 3.3 eV apart. Aligned by the mean electrostatic potential, HSE06's valence-band top lies 0.42 eV below r²SCAN's, and its conduction-band bottom 0.55 eV above r²SCAN's, whose gap is 2.35 eV with the supercell's settings. These values leave out spin–orbit coupling, which hardly changes the ground state's gap. Unless it is said below, a deep level stays put while those edges move, so its depth changes by that edge's shift.", "The defect's levels aren't settled, since at a charge of 0 and −1 a run didn't finish or didn't settle.", "The study goes on without counting those runs of the defect, so none of the numbers below is settled. That leaves no calculated state at a charge of −1, though one there may be stable. It may lie far lower, so any formation energy below may be far too high, and any charge beyond those that were calculated is a guess. As the Fermi level rises through the gap, the defect's charge goes from +2 to +1, then 0. (+2/+1) lies 1.68 eV above the valence-band top and 1.64 eV below the conduction-band bottom. (+1/0) isn't settled: at a charge of 0, a state that holds its electron may be missing. It isn't known whether the defect can turn negative.", "At a charge of +2, it has 5 O at 2.16 to 2.34 Å, where Pb had 5 O at 2.34 to 2.58 Å. At a charge of +1, with one unpaired electron and 90% of the atoms' spin on one Ce, it has 7 O at 2.34 to 2.75 Å, where Pb had 5 O at 2.34 to 2.58 Å.", "Formation energy, not settled: −0.53 eV with the Fermi level in mid-gap (−3.85 eV at the valence-band top and 1.13 eV or less at the conduction-band bottom), under the conditions of growth that favour the defect most, with chemical potentials, counted from the elements at 0 K, of −5.64 eV for Ce and 0.00 eV for Pb, in equilibrium with elemental Pb, solid TiO₂ from the Materials Project and solid Ce₂Ti₄O₁₁ (structure by analogy). Where the energy is below zero, the defect would form until it had moved the Fermi level.", "At a charge of +1 the defect can capture a hole from the valence-band top, which frees 1.68 eV. Its luminescence isn't settled, since its levels aren't, so these numbers are only for information. The atoms then move, by 2.2 amu^½ Å in mass-weighted distance, and give 0.81 eV to phonons, so the emission peaks at 0.87 eV. Of that relaxation, 0.29 eV is the correction for the cell's size, mostly for the ions' polarisation beyond it. The motion and its forces are only those within the cell. By the forces that set off that motion, the phonons' mean energy is 61 meV, and so the Huang–Rhys factor is 13. That makes the band 0.52 eV wide at half its height in the cold, and 0.58 eV at 300 K. The two states' parabolas cross 0.23 eV up, which is the classical barrier to capture without light. Any error in HSE06's gap passes into these energies.", "At a charge of 0 and −1 at least one starting structure didn't settle, or rearranged the whole cell, and is left out. Where Ce has a partly filled d or f shell, its levels are less sure, since r²SCAN misplaces such a shell. Spin–orbit coupling is left out, though it is strong in the f shell of Ce.", "These further numbers aren't settled. By r²SCAN's own states, at +2, +1 and 0, (+1/0) lies 1.03 eV inside the conduction band. A carrier in a wide orbital is counted from its band edge there, and moves with it from r²SCAN to HSE06. The energy of so spread an electron depends on the cell. At its one k-point, the perfect crystal's lowest empty level lies 0.01 eV above the conduction-band bottom.", "Places off the site weren't searched at a charge of +2, and so small an ion may lie lower at one. Only the nearest neighbours are listed, so longer bonds may be left out."]}, "run_times": {"this_property": ["Our DFT code, r²SCAN single point (22 atoms, 36 k-points): 9 s on 4 vCPUs (AMD EPYC).", "Our DFT code, HSE06 single point with band energies (22 atoms, 36 k-points, bands at 5 k-points): 2.2 min on 16 vCPUs (AMD EPYC).", "Our DFT code, r²SCAN single point with band energies (22 atoms, 80 k-points, bands at 4 k-points): 13 s on 4 vCPUs (AMD EPYC).", "Our DFT code, r²SCAN DFPT Γ-point phonons, permittivity and Born charges with their ground state (22 atoms, 60 k-points, further k-points of its own for the field's response): 64 s on 16 vCPUs (AMD EPYC).", "pydefect, finite-size charge corrections, 14 runs: 2 to 3 s each on 4 vCPUs, summing to 32 s.", "Its runs, timed or not, include those on the perfect crystal, and any on an element, but not those behind its hull of competing phases."]}}